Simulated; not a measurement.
{"layers_of": "tmeda", "formula": "C6H16N2", "series": "Only the coverage changes.", "abbreviations": {"tmeda": "tetramethylethylenediamine, C6H16N2"}, "face": "CoSi₂(110)", "about": "Part of a network of reactions for the thermal atomic layer deposition of CoSi2 on itself. The slab was cut from the crystal at rev-vdW-DF2's lattice (a = 5.349 Å), and is 7.6 Å thick, with its lowest 60% of atoms held and Co and Si outermost. In rev-vdW-DF2 its surface energy is 16% above that of the lowest face that was tried, (111), at chemical potentials midway between those of the film's equilibria with its two neighbouring solids. In rev-vdW-DF2's tests of this slab with Cl, CO and an adatom, a finer k-mesh than the energies' moved an energy of adsorption by up to 0.03 eV (1.8%), a wider cell (where the site was the same) by 0.02 eV (1.3%), and more held layers by 0.03 eV (1.8%), where the percentages are of those energies' mean size.", "method": "Plane-wave PAW DFT in our DFT code. rev-vdW-DF2 made the structures and vibrations, from starts that learned potentials proposed, and r²SCAN+rVV10, optB88-vdW and RPBE are single points on those structures. optB88-vdW is close kin to rev-vdW-DF2, so their agreement shows little. RPBE has no dispersion, so it binds large fragments too weakly, to the slab and to each other. A star marks what is adsorbed. Energies are electronic, with no zero-point energy unless they say so. PET-MAD ran with D3 dispersion. The slab is Co40Si80, with its lowest 72 atoms held, in a cell of 1.62 nm² by 27.5 Å, with a dipole correction. Its k-mesh is 2×2 shifted for structures and 2×2 shifted for energies, which are extrapolated from a Gaussian smearing of 0.2 eV. Each energy had a search for lower electronic states. rev-vdW-DF2's also tested for a magnet, and the other methods have spin only where it found one. Each layer is the lowest that was found with every copy whole and touching the slab, and with no atom of the slab over about 1.8 Å from its site. It has to repeat with the cell, so an order that doesn't fit is missed. Copies may not come within bonding distance, of about 1.25 single bonds, except by metal, Si or B atoms, or as bare P. Nothing here tests a layer against breaking up, or against a compound of the film. The cell holds only a few copies, and some counts can't pack evenly in it. So where the binding jumps, and by how much, depends on the cell as well as on the ligand. ", "known_errors": ["Against 9 binding energies of H, O and small molecules on Ru, Rh and Ir, derived from measurements, the mean absolute error was 0.33 eV (29% of the mean size) in rev-vdW-DF2, 0.49 (43%) in r²SCAN+rVV10, 0.33 (29%) in optB88-vdW and 0.29 (25%) in RPBE. In rev-vdW-DF2, all of them were too strong. RPBE's error is mostly that of NH₃ and two alkanes, which it binds too weakly or not at all. In rev-vdW-DF2, 7 differences between them of over 0.2 eV (0.61 on average) were 25% off, and 100% had the right sign. So rev-vdW-DF2 missed our pass mark (0.2 eV and 25%, with differences under 50% off and 85% right in sign). Trends between faces are barely tested. No measured case had a halogen, a precursor or a large ligand, or was on Mo or a compound.", "Against the 7 densest layers seen in vacuum on Ru and Rh, the mean absolute error was 0.10 of a layer (17% of the mean size) in rev-vdW-DF2, 0.14 (23%) in r²SCAN+rVV10, 0.10 (17%) in optB88-vdW and 0.08 (14%) in RPBE. Ours end where one more molecule binds by under 30 kT, partly at assumed temperatures, and Cl's and Br's were 56% and 31% too dense in rev-vdW-DF2, though slow sticking may limit the measured ones. Against 2 measured falls of binding with coverage on Ru, the mean absolute error was 0.18 eV (41% of the mean size) in rev-vdW-DF2, 0.15 (34%) in r²SCAN+rVV10, 0.18 (40%) in optB88-vdW and 0.07 (16%) in RPBE. So rev-vdW-DF2 met our pass mark (20% in the layers, and 0.2 eV and 50% in the falls). No measured case was of a large ligand, or on Mo or a compound.", "For 42 random fragments and faces, a search twice as long from another seed differed by 0.010 eV a copy on average over 216 counts (4% of their mean change with coverage), and 0.24 at worst, where no atom of the slab had moved by over 0.8 Å. Where one had, it was 0.037 eV a copy on average over 69 counts (11% of their mean change with coverage), and 0.23 at worst.", "In 54 random cases with no spin in the narrower cells, VASP's r²SCAN+rVV10 gave the changes in a copy's mean energy with coverage within 0.011 eV of this program's on average (2.4% of their mean size), and 0.05 eV at worst."], "search": "At each count the learned potential PET-MAD began 64 to 96 relaxations, of ordered and random arrangements and of changes to the lowest. Another learned potential also ranked the lowest, with short anneals. DFT relaxed up to 4 of each count, and a lower one may exist.", "reaction": "tmeda(g) → tmeda*", "how_to_read": "A further copy's energy is the mean for those added since the row before. Structures have z from the clean slab's highest atom, and leave out H. Distances between copies leave out H.", "clean_face_in_rev-vdW-DF2": {"sides_Å": [[13.1, 0.0], [-4.37, 12.35]], "repeats_of_its_smallest_cell": 8, "work_function_eV": 5.1, "highest_atoms_Å": "Co 7.64 6.18 -1.94; Co 1.09 6.18 -1.94; Co 5.46 3.09 -1.93; Co 9.83 0.00 -1.94; Co -1.09 3.09 -1.93; Co 3.28 0.00 -1.93; Co 3.28 9.26 -1.94; Co -3.28 9.26 -1.93; Si 9.84 6.94 -1.88; Si 3.29 6.94 -1.88; Si 7.66 3.85 -1.88; Si 12.02 0.76 -1.88; Si 1.10 3.85 -1.88; Si 5.47 0.76 -1.88; Si 5.47 10.03 -1.88; Si -1.08 10.03 -1.88; Si 7.63 8.50 -1.88; Si 1.08 8.50 -1.88; Si 5.45 5.41 -1.88; Si 9.81 2.32 -1.88; Si -1.10 5.41 -1.88; Si 3.26 2.33 -1.88; Si 3.26 11.59 -1.88; Si -3.29 11.59 -1.88; Co 6.55 9.26 0.00; Co 0.00 9.26 0.00; Co 4.37 6.18 0.00; Co 8.74 3.09 0.00; Co -2.18 6.18 0.00; Co 2.18 3.09 0.00; Co 6.55 0.00 0.00; Co 0.00 0.00 0.00; Si 6.56 6.94 -0.04; Si 0.01 6.94 -0.04; Si 4.38 3.86 -0.04; Si 8.75 0.76 -0.04; Si 10.93 3.85 -0.04; Si 2.19 0.77 -0.05; Si 2.20 10.03 -0.04; Si 8.75 10.03 -0.04; Si 8.72 5.41 -0.04; Si 2.17 5.42 -0.04; Si 6.54 2.32 -0.04; Si 6.54 11.59 -0.04; Si -0.01 2.32 -0.04; Si 0.00 11.58 -0.05; Si 4.35 8.50 -0.04; Si -2.20 8.50 -0.04"}, "layers": [{"copies": 1, "per_nm²": 0.6, "each_further_copy_eV": {"rev-vdW-DF2": -1.5, "r²SCAN+rVV10": -1.71, "optB88-vdW": -1.6, "RPBE": 0.14, "range": "1.85 eV, 149% of their mean size (0.21 eV without RPBE)", "signs": "differ, but only by RPBE's"}, "in_rev-vdW-DF2": {"copies_by_their_bonds": {"N to 1 Co (×2)": 1}, "bonds_to_the_slab_Å": {"N–Co": "2.26"}, "mean_bader_charge_e": 0.13, "work_function_eV": 3.91, "largest_move_of_a_slab_atom_Å": 0.22, "structure_Å": "C 2.46 1.68 2.95; N 2.24 3.07 2.47; C 0.95 3.52 3.06; C 3.37 3.87 3.04; C 3.19 5.39 3.04; N 4.32 6.19 2.47; C 4.09 7.57 2.95; C 5.61 5.73 3.05"}}, {"copies": 2, "per_nm²": 1.2, "each_further_copy_eV": {"rev-vdW-DF2": -1.22, "r²SCAN+rVV10": -1.43, "optB88-vdW": -1.38, "RPBE": 0.6, "range": "2.03 eV, 175% of their mean size (0.21 eV without RPBE)", "signs": "differ, but only by RPBE's"}, "mean_of_all_copies_eV": {"rev-vdW-DF2": -1.36, "r²SCAN+rVV10": -1.57, "optB88-vdW": -1.49, "RPBE": 0.37}, "in_rev-vdW-DF2": {"copies_by_their_bonds": {"N to 1 Co (×2)": 1, "no bond to the slab": 1}, "bonds_to_the_slab_Å": {"N–Co": "2.29"}, "to_the_nearest_other_copy_Å": "4.23", "mean_bader_charge_e": 0.05, "work_function_eV": 3.22, "largest_move_of_a_slab_atom_Å": 0.21, "structure_Å": "C 4.44 7.46 3.01; N 4.47 6.08 2.49; C 5.72 5.46 2.99; C 3.27 5.40 3.07; C 3.28 3.87 3.07; N 2.08 3.19 2.49; C 2.12 1.80 3.01; C 0.83 3.80 2.99; C 3.93 11.90 2.81; N 2.49 12.04 2.52; C 1.99 13.23 3.23; C 1.85 10.81 3.05; C 0.33 10.81 3.05; N -0.31 9.58 2.52; C -1.75 9.72 2.81; C 0.19 8.39 3.23"}}, {"copies": 3, "per_nm²": 1.9, "each_further_copy_eV": {"rev-vdW-DF2": -0.71, "r²SCAN+rVV10": -0.68, "optB88-vdW": -1.01, "RPBE": 0.58, "range": "1.59 eV, 213% of their mean size (0.33 eV without RPBE)", "signs": "differ, but only by RPBE's"}, "mean_of_all_copies_eV": {"rev-vdW-DF2": -1.14, "r²SCAN+rVV10": -1.27, "optB88-vdW": -1.33, "RPBE": 0.44}, "in_rev-vdW-DF2": {"copies_by_their_bonds": {"no bond to the slab": 2, "N to 1 Co (×2)": 1}, "bonds_to_the_slab_Å": {"N–Co": "2.28"}, "to_the_nearest_other_copy_Å": "3.42 to 3.73", "mean_bader_charge_e": 0.02, "work_function_eV": 3.4, "largest_move_of_a_slab_atom_Å": 0.23, "structure_Å": "C 8.34 11.15 3.16; N 9.07 9.97 2.70; C 10.51 10.17 2.92; C 8.64 8.73 3.36; C 7.13 8.55 3.43; N 6.75 7.20 3.83; C 7.24 6.86 5.17; C 5.31 7.04 3.76; C 1.34 2.10 3.15; N 2.24 3.13 2.60; C 3.62 2.74 2.98; C 2.00 4.44 3.26; C 0.57 4.96 3.22; N 0.39 6.13 4.08; C 1.18 7.29 3.65; C -1.02 6.48 4.17; C 7.84 -1.15 2.92; N 6.79 -0.19 2.48; C 5.51 -0.70 3.03; C 7.00 1.16 3.08; C 8.44 1.69 3.07; N 8.66 3.05 2.48; C 7.65 4.01 3.00; C 9.97 3.50 2.99"}}, {"copies": 4, "per_nm²": 2.5, "each_further_copy_eV": {"rev-vdW-DF2": -0.7, "r²SCAN+rVV10": -0.71, "optB88-vdW": -0.93, "RPBE": 0.08, "range": "1.01 eV, 167% of their mean size (0.23 eV without RPBE)", "signs": "differ, but only by RPBE's"}, "mean_of_all_copies_eV": {"rev-vdW-DF2": -1.03, "r²SCAN+rVV10": -1.13, "optB88-vdW": -1.23, "RPBE": 0.35}, "in_rev-vdW-DF2": {"copies_by_their_bonds": {"no bond to the slab": 4}, "to_the_nearest_other_copy_Å": "3.33 to 3.45", "mean_bader_charge_e": 0.01, "work_function_eV": 3.13, "largest_move_of_a_slab_atom_Å": 0.21, "structure_Å": "C -3.49 6.25 3.07; N -2.11 6.30 2.54; C -1.36 5.13 3.01; C -1.45 7.55 3.00; C -1.38 7.80 4.52; N -0.37 8.82 4.80; C 0.99 8.29 4.70; C -0.58 9.42 6.11; C 9.54 2.55 4.56; N 8.34 1.74 4.58; C 7.65 1.92 5.85; C 7.51 2.08 3.42; C 6.28 1.21 3.21; N 6.47 -0.12 2.55; C 5.33 -0.95 2.99; C 7.70 -0.79 3.02; C 3.25 5.38 3.07; N 4.44 6.08 2.54; C 5.64 5.31 2.92; C 4.52 7.46 3.07; C 4.66 7.61 4.59; N 4.60 9.02 4.98; C 5.74 9.78 4.50; C 4.47 9.15 6.43; C 1.17 1.25 6.75; N 0.81 1.47 5.35; C 0.84 2.89 5.03; C 1.69 0.69 4.48; C 1.33 0.67 2.99; N 0.10 -0.03 2.53; C -1.11 0.67 3.01; C 0.09 -1.40 3.06"}}], "denser_layers": "With 5 copies PET-MAD's relaxations left no such layer: a copy rose out of contact with the slab (21 starts); two copies came within bonding distance (11 starts). DFT didn't try that count. So the last row is where the search ended, and a real layer may saturate before or after it.", "whether_the_methods_agree_on_further_copies": {"margin_eV": 0.05, "on_each_member's_sign": {"agree": 0, "disagree": 4}, "on_each_pair's_order": {"agree": 2, "disagree": 3, "too_close_to_tell": 1}}, "run_times": ["a search for a fragment's layers with the learned potential PET-MAD (264 atoms): 6,993 s on 16 vCPUs (Intel Xeon).", "anneals by molecular dynamics, and relaxations with a learned potential, and not DFT, 4 runs (144 to 216 atoms): 115 to 123 s each on one shared H100.", "relaxations with a learned potential, and not DFT, 4 runs (144 to 216 atoms): 2 to 4 s each on one shared H100.", "rev-vdW-DF2 relaxation of a slab in our DFT code, 16 runs (120 to 216 atoms): 55 to 763 s each on 16 vCPUs (AMD EPYC, Intel Xeon).", "rev-vdW-DF2 single point on a slab in our DFT code, with a search for lower electronic states, 6 runs (120 to 216 atoms): 70 to 1,304 s each on 16 vCPUs (AMD EPYC, Intel Xeon).", "r²SCAN+rVV10 single point on a slab in our DFT code, with a search for lower electronic states, 5 runs (120 to 216 atoms): 201 to 437 s each on 16 vCPUs (AMD EPYC, Intel Xeon).", "optB88-vdW single point on a slab in our DFT code, with a search for lower electronic states, 5 runs (120 to 216 atoms): 33 to 126 s each on 16 vCPUs (AMD EPYC, Intel Xeon).", "RPBE single point on a slab in our DFT code, with a search for lower electronic states, 5 runs (120 to 216 atoms): 47 to 141 s each on 16 vCPUs (AMD EPYC, Intel Xeon)."]}